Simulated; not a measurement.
{"formula": "Ga2GeSb", "space_group": "I-42d", "property": "optical response and colour of a metal", "method": {"name": "r²SCAN+rVV10", "program": "dft", "known_error": "In our tests on 21 metals, its reflectance near 633 nm missed the measured one by 4 percentage points in the median, but by 19 to 28 in copper, TiN and AuAl₂, and in an earlier test by 38 in VN."}, "notes": ["The spectrum is that of independent particles, without local fields or spin–orbit coupling. The free electrons' damping isn't calculated, but taken as 0.1 eV. The transitions between bands are smeared by 0.1 eV, and their lifetimes, which would smooth peaks and dips, are left out.", "A reflectance is a flat surface's at normal incidence, and the colour is that of its mirror reflection in daylight. They and ε are means over polarisations. The film is free-standing and has that mean ε, and the sunlight is AM1.5G. The sphere is far smaller than the wavelength, and a value for a range is a mean over photon energy. The dip is the lowest clear local minimum from 390 to 750 nm, and its place is only rough.", "The lowest plasmon is taken as the first energy at which ε₁ rises through zero with an ε₂ under 2, or under 5 if that zero is sharp. The strongest peak of energy loss can lie far higher. Over 8 eV ε₁ often grazes zero, so the plasmon can be many eV wide, and another zero could have counted. Its energy hasn't been tested against measurement."], "values": {"unscreened_plasma_energy_of_free_electrons_eV": 5.1, "least_unscreened_plasma_energy_over_polarisations_eV": 5.04, "polarisation_of_plasmon_and_onset": "none, as they are those of the mean ε", "lowest_plasmon_eV": 14.49, "interband_onset_eV": null, "reflectance_percent": {"450 nm": 29, "550 nm": 25, "633 nm": 16, "650 nm": 18}, "permittivity_at_633_nm": {"ε1": 2.5, "ε2": 3.1}, "dip_in_reflectance": {"wavelength_nm": 630, "reflectance_percent": 16}, "interband_ε2": {"0.5 eV": 7.5, "0.75 eV": 3.8, "1 eV": 7.7, "1.25 eV": 9.6, "1.5 eV": 7.1, "2 eV": 2.9, "3 eV": 5.9, "5 eV": 10}, "colour_CIELAB": {"L*": 56, "a*": -5, "b*": -9, "C*": 10}, "sunlight_absorbed_by_an_opaque_piece_percent": 53, "daylight_through_a_10_nm_film_percent": 61, "width_of_hyperbolic_range_eV": 0.0, "absorption_of_a_small_sphere_in_water_um2_per_um3": {"400 to 700 nm": 12, "700 to 1350 nm": 17}, "mean_interband_ε2_from_800_to_2500_nm": 6.9}, "structure": {"cell": {"a": 5.89, "c": 11.739}, "sites": [["Ga", "8d", 0.2208, 0.25, 0.125], ["Ge", "4a", 0, 0, 0], ["Sb", "4b", 0, 0, 0.5]], "relaxed_in": "r²SCAN+rVV10", "starting_structure": "a calculated one from the Alexandria database"}, "ground_state": {"method": "r²SCAN+rVV10", "program": "dft", "energy_above_hull_meV_per_atom": 92, "magnetic_order": "none"}, "notes_on_the_results": {"notes": ["The free electrons' plasma energy is 5.10 eV (5.0 across c and 5.2 along c). The mean ε₁ first rises through zero at 1.83 eV, but with an ε₂ of 3.7 that is too damped to count as a plasmon. With such a loss a zero counts only if its width is under a fifth of its energy, and this one's width is 0.41 eV. The lowest zero that is sharp, or has little loss, is the plasmon at 14.49 eV.", "Up to 8 eV, the mean ε₂ of the transitions between bands has local peaks of 9.6 at 1.2 eV and 36 at 4.0 eV. It is already over 1 at 0.3 eV, the lowest energy that is looked at, so no onset is given. A clear window, in which it stays under 1 just above the plasmon, is looked for only where the plasmon lies under 5 eV.", "Between 0.5 and 5 eV, a small sphere of it in water absorbs with its most prominent peak at 1.72 eV, where its cross-section for each volume is 35 μm² per μm³ and ε is −2.3 + 4.6i for the polarisation that absorbs most. By 5 eV that cross-section has risen further, to 53. The sphere's plasmon needs ε₁ near −3.5 and a small ε₂."]}, "run_times": {"this_property": ["r²SCAN+rVV10 single point with independent-particle optics (8 atoms, 288 k-points, 144-point k-mesh for the optics, 113 bands, k·p interpolation between the k-points): 44 s on 4 vCPUs (AMD EPYC)."]}}